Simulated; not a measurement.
{"formula": "KNaSeO3", "space_group": "P-3m1", "property": "spin–orbit splittings at the band edges", "method": {"name": "r²SCAN with spin–orbit coupling", "program": "dft", "known_error": "In our tests on 11 semiconductors with no atom heavier than tellurium, r²SCAN's split-off energies were typically 5% under the measured ones (in Carrier and Wei, arXiv:cond-mat/0403409), while its gaps are usually too narrow, and its spin splittings have had only one test against measurement (Sakano et al., arXiv:1205.3005)."}, "notes": ["The bands, and so the gap, were made self-consistent with spin–orbit coupling, with no atom moved.", "The crystal has an inversion, which with time reversal keeps every level twofold, so no band's spins are split.", "Coordinates of k are in the reciprocal axes of the conventional cell.", "The remaining notes are on the crystal's structure and ground state.", "The gap in r²SCAN is typically 20 to 30% too narrow, by our tests."], "structure": {"cell": {"a": 5.775, "c": 6.527}, "sites": [["K", "2d", "1/3", "2/3", 0.1446], ["Na", "1a", 0, 0, 0], ["Na", "1b", 0, 0, 0.5], ["Se", "2d", "1/3", "2/3", 0.6506], ["O", "6i", 0.18, 0.82, 0.7614]], "relaxed_in": "r²SCAN", "starting_structure": "a calculated one, made by putting other elements into a structure from the Materials Project or the Crystallography Open Database and relaxing it with the learned potential PET-OMat"}, "values": {"r²SCAN_gap_without_the_coupling_eV": 4.7, "r²SCAN_gap_with_the_coupling_eV": 4.7, "valence_top_at": "near k = (0.13, 0.08, 0.5)", "conduction_bottom_at": "K", "valence_spin_splitting_meV": 0, "valence_spin_splitting_coefficient_α_eV_Å": 0, "conduction_spin_splitting_meV": 0, "conduction_spin_splitting_coefficient_α_eV_Å": 0}, "ground_state": {"method": "r²SCAN", "program": "dft", "energy_above_hull_meV_per_atom": 0, "magnetic_order": "none"}, "notes_on_the_results": {"notes": ["Without the coupling, neither edge is a threefold level that lies clear of the other bands, so no split-off energy is given."]}, "run_times": {"this_property": ["r²SCAN+SOC single point with band energies (12 atoms, 4×4×4 k-mesh, with a search for the band edges over many further k-points): 6 s on 16 vCPUs (Intel Xeon)."]}}